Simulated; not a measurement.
{"material": "MoIr on diamond(001)", "family": "contacts to diamond", "design": {"semiconductor": "diamond", "face": "(001)", "contact": "MoIr", "termination": null}, "name": "MoIr on diamond(001)", "semiconductor": "diamond", "semiconductor_face": "(001)", "contact": "MoIr", "contact_structure": "relaxed from COD 1523679", "contact_space_group": "Pmma", "spin": "none, so any magnetic order is left out", "terminating_element": null, "segregated_element": null, "method": "Periodic cells of alternating semiconductor and contact, each with two interfaces and its own orientation of the contact, which takes the strain. The learned potential PET-MAD chose each cell's endings and arrangement. Our DFT code then relaxed all but the semiconductor's middle in r²SCAN (PAW, 480 eV). A barrier joins r²SCAN's Fermi level to the bulk's HSE06 band edges through the electrostatic potential in that middle, with spin–orbit coupling in the valence edge. It and the interface energy are means of the cell's two interfaces. The interface energy is against the bulk semiconductor and the strained contact, whose strain energy is the learned potential's, at the chemical potentials given, which are in the middle of any range that is left free, and against the pure element for any added atoms. That with no reservoir has each cell at the potentials that favour it least, of those that the two crystals allow. A relaxation has settled once its forces are under 0.12 eV/Å and the next step promises under 0.03 eV, or once they are under 0.35 eV/Å and two steps have gained under 0.03 eV.", "check_against_measurements": {"summary": "This method failed its comparison with measurements on such contacts. Against published hole barriers of 38 contacts on bare or terminated diamond, it was 0.62 eV off (root mean square), and 0.31 eV too high on average. The difference between two contacts or terminations was 0.66 eV off, which ties with the 0.67 eV of predicting none. Compounds and interface energies are unchecked. That comparison came before terminated faces were made to keep their order, and a rerun of most of those cases was no better. The calculated gap is 5.30 eV, against a measured 5.47 (as quoted by Baumann and Nemanich, Journal of Applied Physics 83, 2072, 1998). So these values are this method's, and aren't known to be a real contact's.", "properties": {}}, "notes": ["with one cell, the barrier is that of the arrangement found, and another search could give a different one", "every interface is clean and at 0 K; the search lets the outer 3 to 4 Å of each crystal mix, which for a reactive metal can take up most or all of the contact, as that may be only 11 Å thick", "the search is short and can miss the lowest arrangement, and the barriers have no image lowering or band bending", "the k-mesh is shifted to leave out the zone's centre, so states at a band's very edge aren't sampled; a negative barrier means that the Fermi level lies in the band, and its size is rough", "VASP supplied the band edges' small steps from the k-mesh to the true extrema, and the spin–orbit shift"], "electron_barrier_eV": 4.39, "hole_barrier_eV": 0.9, "hse06_band_gap_eV": 5.3, "interface_energy_J_per_m2": 4.14, "interface_energy_with_no_reservoir_J_per_m2": 4.14, "values_are": "means over the cells", "cells_without_a_result": 0, "barrier_standard_error_eV": 0.14, "barrier_standard_error_is": "from the 0.14 eV by which such a contact's cells usually scatter", "chemical_potentials_against_the_elements_eV": {"C": 0.0, "Mo": -0.34, "Ir": -0.34}, "cells": [{"contact_face": "(110)", "contact_strains_percent": [4.5, -3.6], "area_angstrom2": 25.4, "formula": "C77Ir12Mo12", "electron_barrier_eV": 4.39, "hole_barrier_eV": 0.9, "interface_energy_J_per_m2": 4.14, "k_mesh": [6, 6, 1], "largest_force_eV_per_angstrom": 0.27, "relaxation_settled": true, "thickest_mixed_layer_angstrom": 0.0, "contact_atoms": 24, "contact_atoms_over_3.6_angstrom_from_the_semiconductors": 16, "structure_from_the_learned_potential": {"lattice_angstrom": [[5.035, 0.0, 0.0], [0.0, 5.035, 0.0], [1.537, 0.322, 31.656]], "species": ["Ir", "Mo", "Ir", "Mo", "Ir", "Mo", "C", "C", "C", "C", "C", "C", "C", "C", "C", "C", "C", "C", "C", "C", "C", "C", "C", "C", "C", "C", "C", "C", "C", "C", "C", "C", "C", "C", "C", "C", "C", "C", "C", "C", "C", "C", "C", "C", "C", "C", "C", "C", "C", "C", "C", "C", "C", "C", "C", "C", "C", "C", "C", "C", "C", "C", "C", "C", "C", "C", "C", "C", "C", "C", "C", "C", "C", "C", "C", "C", "C", "C", "C", "C", "C", "C", "C", "Ir", "Mo", "Mo", "Ir", "Ir", "Mo", "Mo", "Ir", "Mo", "Ir", "Mo", "Ir", "Mo", "Ir", "Mo", "Ir", "Mo", "Ir"], "cartesian_positions_angstrom": [[3.046, 4.927, -12.375], [3.858, 2.328, -12.39], [1.2, 1.47, -10.96], [0.185, 3.982, -10.838], [2.676, 3.552, -10.301], [3.846, 1.16, -9.731], [1.063, 1.262, -8.91], [1.156, 3.782, -8.855], [3.923, 3.804, -8.806], [1.23, 0.016, -8.047], [1.208, 2.514, -8.034], [3.819, 2.531, -8.001], [3.815, 5.018, -7.966], [2.519, 2.513, -7.154], [2.52, 0.007, -7.142], [5.031, 2.507, -7.088], [0.005, 0.012, -7.083], [2.519, 1.261, -6.241], [2.508, 3.776, -6.238], [0.006, 3.774, -6.204], [0.004, 1.26, -6.2], [3.773, 3.778, -5.337], [1.266, 1.26, -5.332], [1.26, 3.774, -5.331], [3.773, 1.256, -5.334], [3.772, 2.517, -4.447], [1.264, -0.0, -4.444], [1.264, 2.516, -4.443], [3.771, 5.036, -4.444], [2.518, 2.518, -3.561], [2.518, 0.0, -3.561], [0.0, 2.518, -3.561], [0.0, 0.0, -3.561], [2.518, 3.777, -2.67], [2.518, 1.259, -2.67], [0.0, 3.777, -2.67], [0.0, 1.259, -2.67], [3.777, 1.259, -1.78], [3.777, 3.777, -1.78], [1.259, 1.259, -1.78], [1.259, 3.777, -1.78], [3.777, 2.518, -0.89], [3.777, 5.036, -0.89], [1.259, 2.518, -0.89], [1.259, 5.036, -0.89], [0.0, 0.0, 0.0], [0.0, 2.518, 0.0], [2.518, 0.0, 0.0], [2.518, 2.518, 0.0], [0.0, 1.259, 0.89], [0.0, 3.777, 0.89], [2.518, 1.259, 0.89], [2.518, 3.777, 0.89], [1.259, 3.777, 1.78], [1.259, 1.259, 1.78], [3.777, 3.777, 1.78], [3.777, 1.259, 1.78], [1.259, 0.0, 2.67], [1.259, 2.518, 2.67], [3.777, 0.0, 2.67], [3.777, 2.518, 2.67], [2.518, 2.518, 3.561], [2.518, 0.0, 3.561], [5.036, 2.518, 3.561], [5.036, 0.0, 3.561], [2.511, 1.259, 4.445], [5.042, 1.259, 4.447], [2.517, 3.774, 4.448], [5.034, 3.779, 4.453], [3.773, 1.258, 5.323], [1.264, 3.774, 5.342], [1.266, 1.257, 5.348], [3.77, 3.781, 5.346], [3.764, 2.49, 6.235], [3.762, 0.031, 6.233], [1.279, 5.024, 6.242], [1.264, 2.528, 6.242], [5.022, 2.498, 7.13], [2.536, 0.045, 7.126], [5.037, -0.0, 7.122], [2.52, 2.486, 7.128], [4.856, 3.768, 7.94], [0.114, 1.239, 7.99], [2.907, 3.813, 8.745], [2.066, 1.286, 8.893], [0.354, 3.278, 9.89], [4.613, 0.769, 9.961], [2.854, 2.484, 11.14], [2.042, 4.961, 11.198], [0.385, 1.788, 12.351], [4.595, 4.317, 12.283], [2.049, 3.605, 13.524], [2.85, 1.084, 13.521], [0.368, 0.419, 14.634], [4.585, 2.938, 14.651], [2.044, 2.203, 15.901], [2.847, 4.713, 15.886], [0.361, 4.051, 17.011], [4.572, 1.542, 16.974], [2.005, 0.779, 18.226], [2.832, 3.312, 18.316]]}, "structure_relaxed_in_r2scan": {"lattice_angstrom": [[5.035, 0.0, 0.0], [0.0, 5.035, 0.0], [1.575, 0.216, 31.642]], "species": ["Ir", "Mo", "Ir", "Mo", "Ir", "Mo", "C", "C", "C", "C", "C", "C", "C", "C", "C", "C", "C", "C", "C", "C", "C", "C", "C", "C", "C", "C", "C", "C", "C", "C", "C", "C", "C", "C", "C", "C", "C", "C", "C", "C", "C", "C", "C", "C", "C", "C", "C", "C", "C", "C", "C", "C", "C", "C", "C", "C", "C", "C", "C", "C", "C", "C", "C", "C", "C", "C", "C", "C", "C", "C", "C", "C", "C", "C", "C", "C", "C", "C", "C", "C", "C", "C", "C", "Ir", "Mo", "Mo", "Ir", "Ir", "Mo", "Mo", "Ir", "Mo", "Ir", "Mo", "Ir", "Mo", "Ir", "Mo", "Ir", "Mo", "Ir"], "cartesian_positions_angstrom": [[2.99, 4.944, -12.364], [3.808, 2.339, -12.397], [1.119, 1.539, -11.047], [0.142, 4.039, -10.852], [2.66, 3.532, -10.308], [3.864, 1.129, -9.73], [1.042, 1.242, -8.928], [1.155, 3.768, -8.875], [3.923, 3.807, -8.84], [1.231, -0.007, -8.052], [1.208, 2.499, -8.053], [3.815, 2.523, -8.004], [3.815, 4.992, -7.955], [2.51, 2.509, -7.168], [2.52, -0.001, -7.149], [5.03, 2.503, -7.098], [0.006, -0.004, -7.088], [2.522, 1.256, -6.249], [2.508, 3.77, -6.246], [0.009, 3.766, -6.208], [0.003, 1.25, -6.213], [3.774, 3.772, -5.345], [1.263, 1.258, -5.343], [1.263, 3.766, -5.334], [3.776, 1.252, -5.338], [3.771, 2.515, -4.449], [1.264, -0.003, -4.451], [1.264, 2.512, -4.444], [3.773, 5.027, -4.448], [2.518, 2.518, -3.561], [2.518, 0.0, -3.561], [0.0, 2.518, -3.561], [0.0, 0.0, -3.561], [2.518, 3.777, -2.67], [2.518, 1.259, -2.67], [0.0, 3.777, -2.67], [0.0, 1.259, -2.67], [3.777, 1.259, -1.78], [3.777, 3.777, -1.78], [1.259, 1.259, -1.78], [1.259, 3.777, -1.78], [3.777, 2.518, -0.89], [3.777, 5.036, -0.89], [1.259, 2.518, -0.89], [1.259, 5.036, -0.89], [0.0, 0.0, 0.0], [0.0, 2.518, 0.0], [2.518, 0.0, 0.0], [2.518, 2.518, 0.0], [0.0, 1.259, 0.89], [0.0, 3.777, 0.89], [2.518, 1.259, 0.89], [2.518, 3.777, 0.89], [1.259, 3.777, 1.78], [1.259, 1.259, 1.78], [3.777, 3.777, 1.78], [3.777, 1.259, 1.78], [1.259, 0.0, 2.67], [1.259, 2.518, 2.67], [3.777, 0.0, 2.67], [3.777, 2.518, 2.67], [2.518, 2.518, 3.561], [2.518, 0.0, 3.561], [5.036, 2.518, 3.561], [5.036, 0.0, 3.561], [2.523, 1.26, 4.449], [5.035, 1.259, 4.449], [2.518, 3.776, 4.453], [5.037, 3.778, 4.455], [3.78, 1.262, 5.328], [1.266, 3.774, 5.344], [1.264, 1.259, 5.339], [3.772, 3.776, 5.348], [3.771, 2.499, 6.242], [3.773, 0.027, 6.232], [1.275, 5.025, 6.241], [1.267, 2.525, 6.245], [5.03, 2.5, 7.14], [2.536, 0.056, 7.105], [5.039, -0.012, 7.126], [2.523, 2.478, 7.103], [4.874, 3.77, 7.955], [0.127, 1.229, 7.995], [2.839, 3.835, 8.744], [2.065, 1.354, 8.901], [0.282, 3.29, 9.941], [4.559, 0.781, 9.966], [2.801, 2.506, 11.164], [2.012, 4.998, 11.159], [0.342, 1.816, 12.354], [4.557, 4.334, 12.299], [2.008, 3.599, 13.525], [2.804, 1.098, 13.514], [0.328, 0.421, 14.621], [4.56, 2.931, 14.658], [1.99, 2.213, 15.853], [2.801, 4.714, 15.867], [0.321, 4.019, 16.997], [4.549, 1.512, 16.975], [1.989, 0.751, 18.21], [2.786, 3.291, 18.252]]}}], "run_times": ["structure search with the learned potential PET-MAD (101 atoms): 829 s on 16 vCPUs (AMD EPYC).", "r²SCAN relaxation in our DFT code (101 atoms): 281 s on 16 vCPUs (AMD EPYC).", "r²SCAN single point in our DFT code (101 atoms): 118 s on 16 vCPUs (AMD EPYC)."]}